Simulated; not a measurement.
{"formula": "VRh2Au2", "space_group": "I4/mmm", "property": "magnetocrystalline anisotropy and orbital moments", "method": {"name": "r²SCAN with spin–orbit coupling, in the projected form, by second variation, summed by tetrahedra", "program": "dft", "known_error": "On 20 ferromagnetic metals in our tests, given their measured structures and orders, it had the measured easy direction for 16 and the anisotropy constant within a factor of two for 10, but another order can reverse its sign. r²SCAN has no unique form for spins that can tilt. On 60 random magnets with small cells, in the DFT code but with smearing, older PAW data and coarser k-meshes, the spin–orbit part in its multicollinear form, which we trust less, differed from the projected form's by a median of 21%, and had the other sign for 6. In the projected form, second variation came within 10% of self-consistent runs for 56 of the 58 of those that had both."}, "notes": ["With so heavy an element, second variation can be a third off a self-consistent result.", "The anisotropy is for 0 K, and includes the dipolar energy. We haven't tested the orbital moments against measurements.", "The remaining notes are on the crystal's structure and ground state.", "r²SCAN can give a metal moments that are too large, or that the real one lacks, and can choose the wrong order."], "caution": "Some of these results are doubtful; see the notes after them.", "values": {"anisotropy_constant_MJ_per_m3": 0.046, "anisotropy_energy_meV_per_magnetic_atom": 0.022, "easy_axis": "c", "direction_is_clear_of_the_k_point_error": false, "spin_magnetisation_T": 0.13, "orbital_moments_μB": {"spins along c": {"V": 0.009, "Rh": 0.001}, "spins along a": {"V": -0.001, "Rh": 0.008}}}, "structure": {"cell": {"a": 2.797, "c": 19.433}, "sites": [["V", "2a", 0, 0, 0], ["Rh", "4e", 0, 0, 0.4155], ["Au", "4e", 0, 0, 0.1932]], "relaxed_in": "r²SCAN", "starting_structure": "a calculated one from the Alexandria database"}, "ground_state": {"method": "r²SCAN", "program": "dft", "energy_above_hull_meV_per_atom": 78, "magnetic_order": "ferromagnetic", "kind_of_order_is_decided_in_this_method": false}, "notes_on_the_results": {"notes": ["Spin–orbit coupling is added to the collinear state by second variation. In r²SCAN the spin moments within atomic spheres are V 0.79, Rh −0.04 μB.", "The easy axis comes out as c. Spins at right angles to it, along a, cost 0.0220 meV per magnetic atom more, so K = 0.046 MJ/m³, to within about 0.039 from the k-points and how they are summed. K is too near its error, so which direction is easier isn't settled.", "In meV per magnetic atom, the energy along a less that along c is made of +0.0295 from spin–orbit coupling in second variation with smearing, +0.0024 from removing the smearing and −0.0099 from the dipolar fields between the atoms (without a sample's shape). Half the change in each element's spin–orbit energy is V −0.0092, Rh +0.0879, Au −0.0386. That splits what two elements cause together equally between them, and would add up to the first part if second order were exact.", "Orbital moments are means over a site's atoms, projected on orthogonalised (Löwdin) atomic orbitals, in second variation, and positive where parallel to the atom's spin.", "The anisotropy field 2|K|/M would be 0.91 T and the hardness 1.88, but no field, magnetic hardness or energy product is given as a value, since K's sign isn't settled.", "The dipolar part is summed over the spin density of the run without spin–orbit coupling. It leaves out each atom's field on itself, taking an atom to be all the points that lie nearest to it. With touching spheres as the atoms, it would be −0.0103 meV per magnetic atom, in place of −0.0099.", "In its projected form, r²SCAN sees the spin density only along the direction that is being tested, so a tilt of the spins away from that direction has no exchange field.", "The finest k-mesh has 5,400 points. The directions' energies are summed on it by tetrahedra, which have no smearing but converge more slowly with the k-mesh. The density, the spin and orbital moments and the elements' shares have a Gaussian smearing of 0.1 eV. The PAW data and the cutoff, of 495 eV, are the defaults of the DFT code.", "The remaining notes are on the crystal's structure and ground state.", "The magnetic order is undecided, since the lowest states are too close to rank with confidence."]}, "run_times": {"this_property": ["r²SCAN single point (5 atoms, 675 k-points, spin-polarised): 28 s on 4 vCPUs (Intel Xeon).", "NumPy and SciPy, dipolar sum over the spin density: 5 s on 4 vCPUs (Intel Xeon).", "r²SCAN single point with force-theorem magnetic anisotropy, continued from the converged state (5 atoms, 675 k-points, 5,400-point k-mesh for the non-self-consistent bands, spin-polarised): 3.5 min on 4 vCPUs (Intel Xeon).", "Together these used 16 vCPU-minutes."]}}